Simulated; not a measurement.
{"formula": "CuAgAu", "space_group": "P2_1/m", "property": "plasma frequency and Fermi velocity", "method": {"name": "r²SCAN", "program": "The DFT code and BoltzTraP2 26.3.1", "known_error": "In our tests on 28 metals, its plasma frequencies missed the measured ones by 13% in the median and were mostly too high, most of all in the magnets Fe and FeSn, at 1.7 and 2.6 times the measured."}, "notes": ["BoltzTraP2 interpolated the bands from 12664 irreducible k-points. The sums over the Fermi surface are at 300 K, without spin–orbit coupling. The plasma frequency is Drude's, unscreened. All electrons are taken to have one mean free path λ, which isn't calculated. Correlations that make electrons heavier are left out."], "structure": {"cell": {"a": 2.818, "b": 4.148, "c": 8.073, "beta": 99.92}, "sites": [["Cu", "2e", 0.0381, 0.25, 0.0825], ["Ag", "2e", 0.2068, 0.25, 0.4136], ["Au", "2e", 0.3952, 0.25, 0.787]], "relaxed_in": "r²SCAN", "starting_structure": "a calculated one from the Alexandria database"}, "values": {"plasma_frequency_eV": 7.24, "rms_fermi_velocity_1e5_m_per_s": 10.4, "resistivity_times_mean_free_path_1e-16_ohm_m2": 10.3, "lowest_plasma_frequency_eV": 6.54, "highest_plasma_frequency_eV": 7.61, "resistivity_times_mean_free_path_along_best_axis_1e-16_ohm_m2": 8.56, "resistivity_times_mean_free_path_along_worst_axis_1e-16_ohm_m2": 13.7}, "ground_state": {"method": "r²SCAN", "program": "dft", "energy_above_hull_meV_per_atom": 39, "magnetic_order": "none"}, "notes_on_the_results": {"notes": ["The plasma frequency is 7.61 eV along b, 7.54 along a and 6.54 normal to the ab plane, with a root mean square of 7.24. On their own k-mesh, these sums have 0.29 states per eV and atom at the Fermi level.", "The resistivity times λ is 8.56 × 10⁻¹⁶ Ω m² along a, 9.92 along b and 13.7 normal to the ab plane, with a harmonic mean of 10.3."]}, "run_times": {"this_property": ["r²SCAN single point with band energies (6 atoms, 480 k-points, bands at 249 k-points): 26 s on 4 vCPUs (AMD EPYC).", "r²SCAN single point with band energies, 21 runs (6 atoms, 480 k-points): from 9 s (bands at 320 k-points) to 19 s (bands at 1,266 k-points) on 16 vCPUs (AMD EPYC), summing to 5.3 min.", "BoltzTraP2, band interpolation and Boltzmann transport, 3 runs (6 atoms, 6 bands): from 15 s (249 irreducible k-points) to 21 s (1,645 irreducible k-points) on 4 vCPUs (Intel Xeon), summing to 51 s.", "BoltzTraP2, band interpolation and Boltzmann transport, 2 runs (6 atoms, 6 bands): 59 s (4,579 irreducible k-points) and 8.4 min (12,664 irreducible k-points) on 32 vCPUs.", "Together these used 6.5 vCPU-hours."]}}